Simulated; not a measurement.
{"material": "Cu(111) on TiSi₂(001) (C49 structure)", "family": "metal films on ceramics with which they would react", "design": {"metal": "Cu(111)", "substrate": "C49-TiSi2(001)"}, "interface": "Cu(111) on TiSi₂(001) (C49 structure)", "metal_structure": "fcc", "model": "A clean film on a clean face, at 0 K. It is strained to a common cell with at least six of its atoms to a layer, and never to a smaller one or a multiple of that, even where the two lattices match, so it usually meets the face at many different sites. The work of adhesion is the work to part them, or twice the metal's surface energy if that is less. The contact angle follows from it by the Young–Dupré equation.", "method": "r²SCAN+rVV10 with PAW at 450 eV, in the DFT code. The learned potential PET-MAD searched for the face's reconstruction and the film's placing, and DFT relaxed the lowest that it found, with the ceramic's lower half held and the film's outer layers rigid. There is no dipole correction. Each material's crystal and surface energy, and an insulator's band edges, were calculated once beforehand, and aren't among this design's timed runs.", "check_against_measurements": {"summary": "This method failed its check. On 45 pairs that would react, changes in the work of adhesion were 1.3 J/m² from those of liquid drops, mostly read at second hand, where 0.45 was allowed and predicting none gives 0.94. Under half of the large changes had the right sign. The drops' works were divided by 0.78, for temperature. A real drop lies on the products of its reaction, while this film lies on the unreacted crystal. The angle was not scored, and the height and any barrier are unchecked.", "properties": {}}, "work_of_adhesion_J_per_m2": 3.0, "work_to_part_J_per_m2": 3.0, "work_to_part_before_sides_relax_J_per_m2": 3.45, "work_to_part_by_PET_MAD_J_per_m2": 2.66, "given_back_as_sides_relax_J_per_m2": {"film": 0.36, "ceramic": 0.08}, "contact_angle_degrees": 52, "metal_surface_energy_J_per_m2": 1.85, "ceramic_surface_energy_mean_of_both_faces_J_per_m2": 1.88, "first_layer_above_highest_ceramic_atom_angstrom": 1.95, "first_layer_to_nearest_ceramic_atom": {"Cu–Ti": {"least_angstrom": 2.46, "mean_angstrom": 3.0, "film_atoms": 13, "film_atoms_near_the_least": 4, "near_means_within_angstrom": 0.35}, "Cu–Si": {"least_angstrom": 2.25, "mean_angstrom": 2.53, "film_atoms": 13, "film_atoms_near_the_least": 10, "near_means_within_angstrom": 0.35}}, "in_the_top_angstrom_of_a_cell_of_the_bare_face": "2 Si and 1 Ti", "area_angstrom2": 71.1, "film_principal_strains": [0.0458, -0.0469], "angle_as_laid_between_film_shortest_in_plane_bond_and_face_shortest_repeat_degrees": 25.6, "k_mesh": [4, 3, 1], "crystals": ["TiSi₂ is indexed in Cmcm, with a = 3.521 Å, b = 13.469 Å, c = 3.562 Å, as DFT relaxed it. It started from the Materials Project's entry mp-1077503, which PET-MAD relaxed first."], "structure_relaxed_by_PET_MAD": {"cell_angstrom": [[-6.961, 0.0, 0.0], [-2.672, -10.221, 0.0], [0.0, 0.0, 28.326]], "elements": ["Ti", "Ti", "Ti", "Si", "Si", "Si", "Si", "Si", "Si", "Ti", "Ti", "Ti", "Si", "Si", "Si", "Si", "Si", "Si", "Ti", "Ti", "Ti", "Si", "Si", "Si", "Si", "Si", "Si", "Ti", "Ti", "Ti", "Si", "Si", "Si", "Si", "Si", "Si", "Ti", "Ti", "Ti", "Si", "Si", "Si", "Si", "Si", "Si", "Ti", "Ti", "Ti", "Si", "Si", "Si", "Si", "Si", "Si", "Cu", "Cu", "Cu", "Cu", "Cu", "Cu", "Cu", "Cu", "Cu", "Cu", "Cu", "Cu", "Cu", "Cu", "Cu", "Cu", "Cu", "Cu", "Cu", "Cu", "Cu", "Cu", "Cu", "Cu", "Cu", "Cu", "Cu", "Cu", "Cu", "Cu", "Cu", "Cu", "Cu", "Cu", "Cu", "Cu", "Cu", "Cu", "Cu", "Cu", "Cu", "Cu", "Cu", "Cu", "Cu", "Cu", "Cu", "Cu", "Cu", "Cu", "Cu", "Cu"], "positions_angstrom": [[-3.101, -6.47, 5.693], [-2.21, -3.063, 5.693], [-3.992, -9.877, 5.693], [-7.696, -5.268, 5.5], [-6.806, -1.861, 5.5], [-8.587, -8.675, 5.5], [-4.594, -4.26, 5.622], [-3.703, -0.853, 5.622], [-5.485, -7.667, 5.622], [-6.545, -3.749, 7.372], [-5.654, -0.342, 7.372], [-7.436, -7.156, 7.372], [-2.084, -4.915, 7.392], [-1.193, -1.508, 7.392], [-2.975, -8.322, 7.392], [-5.048, -5.961, 7.321], [-4.157, -2.554, 7.321], [-5.939, -9.368, 7.321], [-3.123, -6.463, 9.174], [-2.233, -3.056, 9.174], [-4.014, -9.87, 9.174], [-7.534, -5.31, 9.174], [-6.643, -1.903, 9.174], [-8.424, -8.717, 9.174], [-4.599, -4.257, 9.174], [-3.708, -0.85, 9.174], [-5.489, -7.664, 9.174], [-6.512, -3.747, 10.931], [-5.617, -0.357, 10.938], [-7.398, -7.17, 10.937], [-2.113, -4.886, 10.924], [-1.23, -1.497, 10.948], [-3.009, -8.326, 10.927], [-5.049, -5.956, 10.928], [-4.139, -2.566, 10.948], [-5.917, -9.372, 10.945], [-3.12, -6.455, 12.6], [-2.227, -3.066, 12.708], [-3.99, -9.854, 12.7], [-7.554, -5.292, 12.71], [-6.685, -1.893, 12.744], [-8.472, -8.703, 12.732], [-4.61, -4.275, 12.767], [-3.71, -0.86, 12.756], [-5.469, -7.663, 12.753], [-6.536, -3.764, 14.458], [-5.645, -0.343, 14.456], [-7.392, -7.156, 14.388], [-2.139, -5.078, 14.511], [-1.194, -1.465, 14.591], [-2.872, -8.01, 14.61], [-4.96, -6.015, 14.553], [-4.129, -2.572, 14.492], [-5.885, -9.421, 14.469], [-6.174, -8.69, 16.621], [-8.092, -10.264, 16.907], [-4.338, -4.718, 16.494], [-6.383, -6.264, 16.61], [-8.632, -7.988, 16.619], [-3.825, -9.633, 15.901], [-3.062, -0.899, 16.457], [-5.006, -2.417, 16.602], [-6.955, -3.97, 16.898], [-1.866, -5.568, 16.71], [-4.053, -7.188, 16.591], [-0.394, -1.612, 16.697], [-2.262, -3.189, 15.876], [-4.658, -8.463, 18.654], [-6.614, -10.032, 18.766], [-3.048, -4.519, 18.654], [-5.058, -6.101, 18.697], [-7.151, -7.678, 18.648], [-9.214, -9.249, 18.746], [-1.551, -0.58, 18.611], [-3.517, -2.173, 18.622], [-5.461, -3.756, 18.734], [-7.543, -5.332, 18.798], [-2.641, -6.887, 18.703], [-6.019, -1.424, 18.774], [-1.12, -2.94, 18.736], [-3.227, -8.239, 20.77], [-5.244, -9.812, 20.77], [-1.664, -4.308, 20.77], [-3.681, -5.881, 20.77], [-5.699, -7.453, 20.77], [-7.716, -9.025, 20.77], [-0.1, -0.377, 20.77], [-2.118, -1.95, 20.77], [-4.135, -3.522, 20.77], [-6.153, -5.094, 20.77], [-8.17, -6.667, 20.77], [-4.59, -1.163, 20.77], [-6.607, -2.736, 20.77], [-6.22, -8.763, 22.826], [-8.237, -10.336, 22.826], [-4.656, -4.832, 22.826], [-6.674, -6.405, 22.826], [-8.691, -7.977, 22.826], [-3.748, -9.55, 22.826], [-3.093, -0.901, 22.826], [-5.111, -2.474, 22.826], [-7.128, -4.046, 22.826], [-2.185, -5.618, 22.826], [-4.202, -7.191, 22.826], [-0.622, -1.687, 22.826], [-2.639, -3.26, 22.826]]}, "structure_relaxed_by_DFT": {"cell_angstrom": [[-6.961, 0.0, 0.0], [-2.672, -10.221, 0.0], [0.0, 0.0, 28.326]], "elements": ["Ti", "Ti", "Ti", "Si", "Si", "Si", "Si", "Si", "Si", "Ti", "Ti", "Ti", "Si", "Si", "Si", "Si", "Si", "Si", "Ti", "Ti", "Ti", "Si", "Si", "Si", "Si", "Si", "Si", "Ti", "Ti", "Ti", "Si", "Si", "Si", "Si", "Si", "Si", "Ti", "Ti", "Ti", "Si", "Si", "Si", "Si", "Si", "Si", "Ti", "Ti", "Ti", "Si", "Si", "Si", "Si", "Si", "Si", "Cu", "Cu", "Cu", "Cu", "Cu", "Cu", "Cu", "Cu", "Cu", "Cu", "Cu", "Cu", "Cu", "Cu", "Cu", "Cu", "Cu", "Cu", "Cu", "Cu", "Cu", "Cu", "Cu", "Cu", "Cu", "Cu", "Cu", "Cu", "Cu", "Cu", "Cu", "Cu", "Cu", "Cu", "Cu", "Cu", "Cu", "Cu", "Cu", "Cu", "Cu", "Cu", "Cu", "Cu", "Cu", "Cu", "Cu", "Cu", "Cu", "Cu", "Cu", "Cu"], "positions_angstrom": [[-3.101, -6.47, 5.693], [-2.21, -3.063, 5.693], [-3.992, -9.877, 5.693], [-7.696, -5.268, 5.5], [-6.806, -1.861, 5.5], [-8.587, -8.675, 5.5], [-4.594, -4.26, 5.622], [-3.703, -0.853, 5.622], [-5.485, -7.667, 5.622], [-6.545, -3.749, 7.372], [-5.654, -0.342, 7.372], [-7.436, -7.156, 7.372], [-2.084, -4.915, 7.392], [-1.193, -1.508, 7.392], [-2.975, -8.322, 7.392], [-5.048, -5.961, 7.321], [-4.157, -2.554, 7.321], [-5.939, -9.368, 7.321], [-3.123, -6.463, 9.174], [-2.233, -3.056, 9.174], [-4.014, -9.87, 9.174], [-7.534, -5.31, 9.174], [-6.643, -1.903, 9.174], [-8.424, -8.717, 9.174], [-4.599, -4.257, 9.174], [-3.708, -0.85, 9.174], [-5.489, -7.664, 9.174], [-6.52, -3.747, 10.958], [-5.627, -0.352, 10.96], [-7.407, -7.16, 10.968], [-2.091, -4.894, 10.939], [-1.213, -1.497, 10.956], [-2.989, -8.325, 10.939], [-5.039, -5.959, 10.945], [-4.138, -2.565, 10.959], [-5.913, -9.373, 10.958], [-3.112, -6.458, 12.649], [-2.214, -3.058, 12.737], [-3.981, -9.857, 12.738], [-7.558, -5.279, 12.742], [-6.696, -1.887, 12.768], [-8.462, -8.711, 12.746], [-4.597, -4.277, 12.797], [-3.711, -0.853, 12.786], [-5.467, -7.662, 12.786], [-6.525, -3.749, 14.464], [-5.651, -0.342, 14.458], [-7.412, -7.149, 14.421], [-2.152, -5.016, 14.524], [-1.216, -1.464, 14.604], [-2.882, -8.11, 14.591], [-4.978, -6.007, 14.564], [-4.128, -2.564, 14.499], [-5.892, -9.413, 14.484], [-6.156, -8.694, 16.635], [-8.081, -10.274, 16.894], [-4.353, -4.729, 16.527], [-6.372, -6.284, 16.626], [-8.63, -8.008, 16.614], [-3.807, -9.64, 16.022], [-3.051, -0.892, 16.495], [-4.995, -2.425, 16.608], [-6.945, -3.997, 16.876], [-1.861, -5.581, 16.702], [-4.04, -7.19, 16.574], [-0.365, -1.639, 16.683], [-2.299, -3.183, 15.985], [-4.653, -8.476, 18.634], [-6.619, -10.044, 18.75], [-3.044, -4.528, 18.641], [-5.056, -6.112, 18.691], [-7.161, -7.688, 18.638], [-9.213, -9.263, 18.73], [-1.544, -0.588, 18.594], [-3.517, -2.188, 18.623], [-5.48, -3.768, 18.719], [-7.539, -5.343, 18.782], [-2.648, -6.896, 18.678], [-6.016, -1.43, 18.757], [-1.128, -2.957, 18.697], [-3.235, -8.247, 20.738], [-5.252, -9.819, 20.738], [-1.672, -4.316, 20.738], [-3.689, -5.888, 20.738], [-5.707, -7.461, 20.738], [-7.724, -9.033, 20.738], [-0.109, -0.385, 20.738], [-2.126, -1.957, 20.738], [-4.144, -3.53, 20.738], [-6.161, -5.102, 20.738], [-8.178, -6.675, 20.738], [-4.598, -1.171, 20.738], [-6.615, -2.744, 20.738], [-6.228, -8.771, 22.794], [-8.245, -10.344, 22.794], [-4.665, -4.84, 22.794], [-6.682, -6.412, 22.794], [-8.7, -7.985, 22.794], [-3.756, -9.557, 22.794], [-3.101, -0.909, 22.794], [-5.119, -2.481, 22.794], [-7.136, -4.054, 22.794], [-2.193, -5.626, 22.794], [-4.21, -7.199, 22.794], [-0.63, -1.695, 22.794], [-2.647, -3.268, 22.794]]}, "notes_on_the_results": {"warnings": ["By PET-MAD's energies of known phases, these two would react, by 0.06 eV an atom. This is their contact before any new phase has grown."]}, "run_times": ["search of a film's placings with PET-MAD (106 atoms): 91 s on 16 vCPUs (AMD EPYC).", "r²SCAN+rVV10 relaxation of a slab, 5 runs (52 to 106 atoms): 69 to 549 s each on 16 vCPUs (Intel Xeon)."]}